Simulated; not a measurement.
{"formula": "Cd2OSe", "space_group": "I-42d", "property": "band gap under pressure", "method": {"name": "r²SCAN, from cells of slightly less and more volume with the shape and atoms relaxed, at 0 K", "program": "dft", "known_error": "In our tests of r²SCAN on nine mostly stiff crystals without moments, the gap's dE/d ln V was on average 1.0 eV from the measured one and its dE/dP 7 meV per GPa, though a soft crystal's error per GPa can be many times that."}, "notes": ["The remaining notes are on the crystal's structure and ground state.", "The gap of an oxide of Zn, Cd, In or tetravalent Sn in r²SCAN is often half the real one."], "structure": {"cell": {"a": 5.609, "c": 10.962}, "sites": [["Cd", "8d", 0.1815, 0.25, 0.125], ["O", "4a", 0, 0, 0], ["Se", "4b", 0, 0, 0.5]], "relaxed_in": "r²SCAN", "starting_structure": "a calculated one from the Alexandria database"}, "values": {"gap_slope_with_pressure_meV_per_GPa": 20.7, "gap_slope_with_log_volume_eV": -1.56, "least_direct_gap_slope_with_log_volume_eV": -1.56, "hydrostatic_bulk_modulus_GPa": 75.2}, "ground_state": {"method": "r²SCAN", "program": "dft", "energy_above_hull_meV_per_atom": 84, "band_gap_eV": 0.29, "magnetic_order": "none"}, "notes_on_the_results": {"notes": ["With 1% less and more volume (steps of 0.01 in ln V), and the shape and atoms relaxed, the pressure changes by +0.77 and −0.74 GPa, which is a bulk modulus of 75.2 GPa. Each 1% of volume changes a by 0.34% and c by 0.32%.", "The r²SCAN gap changes by +16 meV when squeezed and by −16 meV when stretched, so dE/d ln V is −1.56 eV and dE/dP is 20.7 meV per GPa.", "The gap stays direct, so the least direct gap has nearly the same slope."]}, "run_times": {"this_property": ["r²SCAN relaxation in a fixed cell, 5 runs (8 atoms, 245 k-points): from 16 s (1 step) to 22 s (2 steps) on 4 vCPUs (AMD EPYC), summing to 94 s.", "r²SCAN single point with band energies, 3 runs (8 atoms, 147 k-points, bands at 90 k-points): 22 to 23 s each on 4 vCPUs (AMD EPYC), summing to 68 s.", "Together these used 11 vCPU-minutes."]}}